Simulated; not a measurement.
{"formula": "AgCuIn2Se4", "space_group": "I-42m", "property": "band gap", "method": {"name": "HSE06, without phonons or spin–orbit coupling, but for the values that name the coupling", "program": "dft", "known_error": "In our tests on 80 compounds of Cu or Ag, HSE06 missed the measured gap by 0.35 eV on average, and was usually too narrow."}, "notes": ["The change that spin–orbit coupling makes to the gap is from HSE06 made self-consistent with it.", "The remaining notes are on the crystal's structure and ground state.", "r²SCAN+rVV10 puts Cu's and Ag's filled d levels too high, so such a compound's gap is typically 0.6 to 1.1 eV too narrow, and can close."], "values": {"band_gap_eV": 0.63, "gap_type": "direct", "valence_top_at": "Γ", "conduction_bottom_at": "Γ", "least_direct_gap_eV": 0.63, "band_gap_with_spin_orbit_eV": 0.55, "least_direct_gap_with_spin_orbit_eV": 0.55}, "measured": ["Measured on In2CuAgSe4 (alloy, I-42d): band gap 1.14 eV (film, optical absorption).", "Measured on In2CuAgSe4 (alloy, I-42d): band gap 1.09 eV (film, 300 K, optical transmission)."], "structure": {"cell": {"a": 5.921, "c": 11.774}, "sites": [["Ag", "2a", 0, 0, 0], ["Cu", "2b", 0, 0, 0.5], ["In", "4d", 0, 0.5, 0.25], ["Se", "8i", 0.2338, 0.2338, 0.3825]], "relaxed_in": "r²SCAN+rVV10", "starting_structure": "a calculated one from the Alexandria database"}, "ground_state": {"method": "r²SCAN+rVV10", "program": "dft", "energy_above_hull_meV_per_atom": 6, "band_gap_eV": 0.0, "magnetic_order": "none"}, "notes_on_the_results": {"notes": ["The structure was relaxed as a metal's, since r²SCAN+rVV10 leaves it no gap."]}, "run_times": {"this_property": ["HSE06 single point with band energies, 2 runs (8 atoms, 75 k-points): 23 s (bands at 1 k-point) and 31 s (bands at 3 k-points) on 16 vCPUs (AMD EPYC).", "HSE06 single point (8 atoms, 75 k-points): 27 s on 16 vCPUs (AMD EPYC).", "r²SCAN+SOC single point with band energies (8 atoms, 147 k-points, with a search for the band edges over many further k-points): 47 s on 16 vCPUs (AMD EPYC).", "HSE06+SOC single point (8 atoms, 75 k-points): 87 s on 16 vCPUs (AMD EPYC).", "HSE06+SOC single point with band energies (8 atoms, 75 k-points, bands at 3 k-points): 2.8 min on 32 vCPUs (AMD EPYC).", "r²SCAN single point, 2 runs (8 atoms): 7 s (75 k-points) and 17 s (432 k-points) on 4 vCPUs (AMD EPYC).", "r²SCAN single point with band energies, 2 runs (8 atoms, 245 k-points): 11 s (bands at 3 k-points) and 27 s (bands at 105 k-points) on 4 vCPUs (AMD EPYC).", "r²SCAN single point with band energies (8 atoms, 245 k-points, bands at 301 k-points): 20 s on 16 vCPUs (AMD EPYC).", "Together these used 2.6 vCPU-hours."]}}